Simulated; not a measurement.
{"subject": "A step of wet etching: the Si–O bond of SiF₃–OSn(OH)₃, attacked in water by HF₂⁻, with 3 further water molecules", "context": "The cluster is a free molecule that stands for one site of a silicate of Sn, with no lattice to hold it. A metal starts with at most four neighbours here, fewer than it has in many solids, and so may react far more easily than its film. Its levels include its uptake of water, which is taken to be fast, so they aren't like for like with a nonmetal's. It can take up only the case's own few waters, which it shares with any second metal, so it may still have too few. The etchant is met in buffered and dilute HF. Clusters and etchants are crossed systematically, so this needn't be a workable etch, and one step's rate isn't a film's etch rate.", "cluster_smiles": "[OH][Sn]([OH])([OH])[O:2][Si:1](F)(F)F", "etchant_smiles": "[F-:3].F", "numbered_atoms": "1 is the centre, 2 leaves it, and 3 or an atom like it attacks. Protons on N, O, S and halogens are free to move, so the names are of the starting forms.", "total_charge": -1, "method": {"search": "A learned potential (OrbMol-v2), with a correction for the solvent that we fitted to DFT, searched at random for the complexes, intermediates and saddles, with protons passing directly or by way of the other molecules. It kept only paths on which the named etchant breaks the named bond, though a water may bind the centre too, and which leave the cluster's other bonds whole. So an attack by another of the molecules, on another bond or on a capping group may be faster. It also left out structures with a further bridge to a metal, which can be much lower. Most of that search ran on a quicker network that we taught to copy the potential, which then refined the lowest. A second search tried more of the waters on each metal, and other ways of sharing them and their protons, at the minima and saddles of the likelier paths, and a third did so again at those that then seemed to decide the barrier. DFT converged those that seemed clearly lower, and ωB97M-V chose among them. B3LYP-D4 binds each of a metal's ligands about 10 kJ/mol more weakly than ωB97M-V. That, and its liking for H₃O⁺, were then allowed for in choosing those forms, the paths and the side wells. All structures are closed shells, so no path by way of radicals, or of the solid's own electrons and holes, was searched.", "structures_and_vibrations": "B3LYP-D4 in PySCF, in a C-PCM continuum of water with SMD's radii (but at least 2 Å for metals), then converged the lowest candidates, followed each saddle downhill to both its ends by relaxations in short steps, and gave the vibrations, by differences of its forces. Its basis is def2-SVP on H to F, and def2-TZVP on heavier atoms without the main groups' f functions, with diffuse functions on N, chalcogens and halogens. Every structure, vibration and energy here is from DFT or beyond. ", "energies": "Final energies are single points by PySCF, in the def2-TZVPD basis with density fitting, in SMD's continuum of water at 25 °C, with SMD18's radii for Br and I and at least 2 Å for each metal. Elements past Kr have def2's scalar-relativistic core potentials, and there is no other relativity, no spin–orbit coupling and no counterpoise correction. The second continuum is C-PCM, with 1.2 times the van der Waals radii (1.32 Å for H, and at least 2.4 Å for metals) and no surface tensions. The values in a vacuum are on the same structures. There most ions with two or more negative charges don't bind their last electrons, which only the basis holds in. CCSD(T) is a composite estimate of its basis limit in a vacuum, with ωB97M-V's solvation energy added: Hartree–Fock in quadruple zeta, MP2's correlation extrapolated from triple and quadruple zeta (both by PySCF), and Psi4's DLPNO-CCSD(T) less its local MP2 in triple zeta, with its normal cut-offs, but for a tight one on pairs and looser ones on triples. The bases are jun-cc-pV(n+d)Z for H, B to F and Al to Cl, cc-pwCVnZ for the d block, and aug-cc-pwCVnZ less its highest diffuse shell for the heavier p block, with core potentials from Cu on. The d block's outer cores and the heavier p block's d shells are correlated, and other cores are frozen. On 14 small reactions of ours, the local approximation was 0.014 eV (0.6% of their mean size) from canonical CCSD(T) on average, and at most 0.04 eV (3%), and bound every complex a little too weakly.", "charges_and_bond_orders": "Charges, Wiberg's bond orders (both in intrinsic atomic orbitals) and frontier levels are ωB97M-V's in SMD. Atoms are numbered by their lines in that point's own structure, and angles are in degrees.", "free_energies": "A free energy adds to each method's energy the zero-point and thermal terms of a rigid rotor and harmonic oscillator, with Grimme's free-rotor entropy for soft modes, at 1 mol/L. Each state is the lowest arrangement that was found for it, with no symmetry number or entropy of conformers, so values are for one bond. Changes of conformer and of hydrogen bonds, the moves of protons away from an intermediate's centre or within the reactants' and products' complexes, and a metal's uptake of water are all taken to be fast.", "barriers_and_rates": "The barrier is the largest rise in free energy along the path, from the separate reactants, their complex, or any intermediate that is reached before that rise's top. B3LYP-D4, with estimated thermal terms, judges which minima off the path are so reached. But where such a minimum seemed deep enough to raise the barrier, and its way in lay within about 30 kJ/mol of that top, ωB97M-V at 25 °C settles it for all methods. Every method's barrier is along the path that is lowest by ωB97M-V, which needn't be its own lowest. Rates are Eyring's, with no tunnelling or recrossing. The continuum is that of pure water at 25 °C at every temperature, which is a rough stand-in for a hot or concentrated bath, and its own entropy is counted in the energy. Bringing molecules together costs a gas's entropy here, so a barrier from the separate reactants probably grows too fast with temperature, by roughly 15 kJ/mol in 100 K, and these rates give no reliable activation energy."}, "known_errors": "These calculations missed their check against measurements, in every method. On 31 measured rates of molecules in water, ωB97M-V's barriers are 13 kJ/mol (17%) off on average, which is over a hundredfold in rate. It orders 49 of 53 clearly different pairs of molecules' rates rightly, but its differences are about as far off as the measured ones are large. Against 19 etch rates of Si, Ge and their compounds, each taken as one site's barrier, it's 27 kJ/mol (30%) off, and orders only 16 of 21 clear pairs rightly, so it doesn't predict selectivities. Its 22 activation energies are 30 kJ/mol (51%) too low on average. No molecule tested an oxidation, fluoride's attack on Si, or any bond of Si or Ge but Si–O, and nothing tested HfO₂, ZrO₂, a low-k film or any III–V compound but AlN. For Si–O bonds, ωB97M-V's barriers are 13 kJ/mol (19%) too high on average for four methylsiloxanes with H₃O⁺ and OH⁻, but 30 (30%) too low against six etch rates of silica. In our own tests, three new searches in place of the one, with an earlier and less thorough way of following them up, moved 102 barriers by 4 kJ/mol (6%) on average, 13 of them by over 10, and by at most 26. Converging and vibrating the structures again in a triple-zeta basis on every atom moved 21 smaller cases' barriers by 1.2 kJ/mol (1.4%) on average, and by at most 4. The forces leave out the grid's response. Adding it, on a finer grid, moved 34 structures' free energies by 0.3 kJ/mol on average (0.4% of a typical barrier), and by at most 3.", "separate_reactants": {"about": "The zero of every level is the cluster alone at 1 mol/L, and the etchant together with its waters at 1 mol/L, each in the continuum. Its metal has taken up no more water there, so the other levels include any that it then binds. The etchant's waters are arranged as in a further search, for forms with fewer hydrogen bonds, whose softer vibrations lower the free energy. ", "cluster": {"centre": "Si6", "centre's_charge": 2.13, "centre's_neighbours": [{"atoms": "Si6–O5", "group": "O(Sn), which leaves", "length_ang": 1.573, "bond_order": 0.87, "charge": -1.03, "hydrogen_bonds_accepted": 0}, {"atoms": "Si6–F7", "group": "F", "length_ang": 1.59, "bond_order": 0.65, "charge": -0.57, "hydrogen_bonds_accepted": 0, "angle_from_the_leaving_atom": 112}, {"atoms": "Si6–F8", "group": "F", "length_ang": 1.59, "bond_order": 0.65, "charge": -0.57, "hydrogen_bonds_accepted": 0, "angle_from_the_leaving_atom": 113}, {"atoms": "Si6–F9", "group": "F", "length_ang": 1.591, "bond_order": 0.65, "charge": -0.57, "hydrogen_bonds_accepted": 0, "angle_from_the_leaving_atom": 113}], "highest_filled_eV": -11.741, "lowest_empty_eV": -0.347, "imaginary_modes_counted_as_real_per_cm": ["26i"]}, "etchant_with_its_waters": {"molecules": "HF₂⁻ + 3 H₂O", "highest_filled_eV": -11.33, "imaginary_modes_counted_as_real_per_cm": ["52i"]}}, "mechanism": "associative: the centre takes a new group, and the bond breaks afterwards", "lowest_path_found": [{"point": "the reactants' complex", "molecules": "SiSnH₇O₆F₃ + F⁻ + HF + H₂O", "free_energy_at_25_C_kJ_per_mol": {"PBE0-D3(BJ)": -35.1, "r²SCAN-D4": -59.6, "LC-ωPBE-D3(BJ)": -37.1, "ωB97M-V in C-PCM": -59.1}, "energy_without_thermal_terms_by_ωB97M-V_kJ_per_mol": -127.1, "centre": "Si6", "centre's_charge": 2.09, "centre's_neighbours": [{"atoms": "Si6–O5", "group": "O(Sn), which leaves", "length_ang": 1.562, "bond_order": 0.92, "charge": -1.05, "hydrogen_bonds_accepted": 0}, {"atoms": "Si6–F7", "group": "F", "length_ang": 1.595, "bond_order": 0.64, "charge": -0.58, "hydrogen_bonds_accepted": 0, "angle_from_the_leaving_atom": 116}, {"atoms": "Si6–F8", "group": "F", "length_ang": 1.598, "bond_order": 0.64, "charge": -0.58, "hydrogen_bonds_accepted": 0, "angle_from_the_leaving_atom": 114}, {"atoms": "Si6–F9", "group": "F", "length_ang": 1.596, "bond_order": 0.64, "charge": -0.58, "hydrogen_bonds_accepted": 0, "angle_from_the_leaving_atom": 112}]}, {"point": "saddle 1", "what": "Between the two ends of its descents, Si6–F11 forms, H15 moves from O13 to F10 and H21 moves from F11 to O1.", "unstable_mode_per_cm": "149i", "that_mode_mostly_changes": ["Si6–F11", "F11–H21", "O1–H21"], "free_energy_at_25_C_kJ_per_mol": {"ωB97M-V": -26.8, "PBE0-D3(BJ)": -16.6, "r²SCAN-D4": -45.6, "LC-ωPBE-D3(BJ)": -19.8, "ωB97M-V in C-PCM": -41.2}, "energy_without_thermal_terms_by_ωB97M-V_kJ_per_mol": -113.3, "centre": "Si6", "centre's_charge": 2.05, "centre's_neighbours": [{"atoms": "Si6–O5", "group": "O(Sn), which leaves", "length_ang": 1.573, "bond_order": 0.89, "charge": -1.05, "hydrogen_bonds_accepted": 0}, {"atoms": "Si6–F7", "group": "F", "length_ang": 1.637, "bond_order": 0.58, "charge": -0.6, "hydrogen_bonds_accepted": 1, "angle_from_the_leaving_atom": 104}, {"atoms": "Si6–F8", "group": "F", "length_ang": 1.601, "bond_order": 0.63, "charge": -0.58, "hydrogen_bonds_accepted": 0, "angle_from_the_leaving_atom": 119}, {"atoms": "Si6–F9", "group": "F", "length_ang": 1.6, "bond_order": 0.63, "charge": -0.58, "hydrogen_bonds_accepted": 0, "angle_from_the_leaving_atom": 121}, {"atoms": "Si6–F11", "group": "F", "length_ang": 2.38, "bond_order": 0.16, "charge": -0.66, "hydrogen_bonds_accepted": 1, "angle_from_the_leaving_atom": 84}], "other_changing_bonds": [{"atoms": "O1–H21", "length_ang": 1.123, "bond_order": 0.51}, {"atoms": "F10–H15", "length_ang": 1.13, "bond_order": 0.42}, {"atoms": "F11–H21", "length_ang": 1.237, "bond_order": 0.32}, {"atoms": "O13–H15", "length_ang": 1.219, "bond_order": 0.41}]}, {"point": "intermediate 1", "what": "an adduct", "molecules": "SiSnH₇O₆F₄⁻ + HF + H₂O", "free_energy_at_25_C_kJ_per_mol": {"ωB97M-V": -52.4, "PBE0-D3(BJ)": -39.0, "r²SCAN-D4": -66.8, "LC-ωPBE-D3(BJ)": -43.8, "ωB97M-V in C-PCM": -61.5}, "energy_without_thermal_terms_by_ωB97M-V_kJ_per_mol": -152.6, "centre": "Si6", "centre's_charge": 2.01, "centre's_neighbours": [{"atoms": "Si6–O5", "group": "O(Sn), which leaves", "length_ang": 1.616, "bond_order": 0.8, "charge": -1.06, "hydrogen_bonds_accepted": 0}, {"atoms": "Si6–F7", "group": "F", "length_ang": 1.637, "bond_order": 0.59, "charge": -0.6, "hydrogen_bonds_accepted": 0, "angle_from_the_leaving_atom": 123}, {"atoms": "Si6–F8", "group": "F", "length_ang": 1.636, "bond_order": 0.59, "charge": -0.6, "hydrogen_bonds_accepted": 0, "angle_from_the_leaving_atom": 120}, {"atoms": "Si6–F9", "group": "F", "length_ang": 1.723, "bond_order": 0.49, "charge": -0.62, "hydrogen_bonds_accepted": 1, "angle_from_the_leaving_atom": 93}, {"atoms": "Si6–F11", "group": "F", "length_ang": 1.747, "bond_order": 0.46, "charge": -0.61, "hydrogen_bonds_accepted": 1, "angle_from_the_leaving_atom": 94}]}, {"point": "saddle 2", "what": "Between the two ends of its descents, H20 moves from O14 to O5 and H21 moves from O13 to F10.", "unstable_mode_per_cm": "664i", "that_mode_mostly_changes": ["O14–H20", "O5–H20"], "free_energy_at_25_C_kJ_per_mol": {"ωB97M-V": -29.2, "PBE0-D3(BJ)": -21.1, "r²SCAN-D4": -51.7, "LC-ωPBE-D3(BJ)": -23.7, "ωB97M-V in C-PCM": -40.8}, "energy_without_thermal_terms_by_ωB97M-V_kJ_per_mol": -122.2, "centre": "Si6", "centre's_charge": 2.04, "centre's_neighbours": [{"atoms": "Si6–O5", "group": "OH(Sn), which leaves", "length_ang": 1.662, "bond_order": 0.69, "charge": -0.93, "hydrogen_bonds_accepted": 0}, {"atoms": "Si6–F7", "group": "F", "length_ang": 1.634, "bond_order": 0.6, "charge": -0.6, "hydrogen_bonds_accepted": 0, "angle_from_the_leaving_atom": 120}, {"atoms": "Si6–F8", "group": "F", "length_ang": 1.719, "bond_order": 0.48, "charge": -0.61, "hydrogen_bonds_accepted": 1, "angle_from_the_leaving_atom": 92}, {"atoms": "Si6–F9", "group": "F", "length_ang": 1.633, "bond_order": 0.6, "charge": -0.6, "hydrogen_bonds_accepted": 0, "angle_from_the_leaving_atom": 121}, {"atoms": "Si6–F11", "group": "F", "length_ang": 1.682, "bond_order": 0.53, "charge": -0.64, "hydrogen_bonds_accepted": 0, "angle_from_the_leaving_atom": 92}], "other_changing_bonds": [{"atoms": "O5–H20", "length_ang": 1.196, "bond_order": 0.43}, {"atoms": "F10–H21", "length_ang": 1.307, "bond_order": 0.28}, {"atoms": "O13–H21", "length_ang": 1.086, "bond_order": 0.56}, {"atoms": "O14–H20", "length_ang": 1.233, "bond_order": 0.4}]}, {"point": "intermediate 2", "what": "an adduct", "molecules": "SiSnH₈O₆F₄ + F⁻ + H₂O", "free_energy_at_25_C_kJ_per_mol": {"ωB97M-V": -48.9, "PBE0-D3(BJ)": -35.6, "r²SCAN-D4": -63.9, "LC-ωPBE-D3(BJ)": -39.7, "ωB97M-V in C-PCM": -55.2}, "energy_without_thermal_terms_by_ωB97M-V_kJ_per_mol": -148.3, "centre": "Si6", "centre's_charge": 2.06, "centre's_neighbours": [{"atoms": "Si6–O5", "group": "OH(Sn), which leaves", "length_ang": 1.692, "bond_order": 0.63, "charge": -0.86, "hydrogen_bonds_accepted": 0}, {"atoms": "Si6–F7", "group": "F", "length_ang": 1.678, "bond_order": 0.54, "charge": -0.64, "hydrogen_bonds_accepted": 0, "angle_from_the_leaving_atom": 90}, {"atoms": "Si6–F8", "group": "F", "length_ang": 1.631, "bond_order": 0.6, "charge": -0.6, "hydrogen_bonds_accepted": 0, "angle_from_the_leaving_atom": 121}, {"atoms": "Si6–F9", "group": "F", "length_ang": 1.63, "bond_order": 0.6, "charge": -0.6, "hydrogen_bonds_accepted": 0, "angle_from_the_leaving_atom": 120}, {"atoms": "Si6–F11", "group": "F", "length_ang": 1.688, "bond_order": 0.51, "charge": -0.62, "hydrogen_bonds_accepted": 1, "angle_from_the_leaving_atom": 90}]}, {"point": "saddle 3", "what": "Between the two ends of its descents, Si6–O14 forms and H22 moves from F11 to O1.", "unstable_mode_per_cm": "90i", "that_mode_mostly_changes": ["Si6–O14"], "free_energy_at_25_C_kJ_per_mol": {"ωB97M-V": -31.0, "PBE0-D3(BJ)": -13.8, "r²SCAN-D4": -42.3, "LC-ωPBE-D3(BJ)": -18.5, "ωB97M-V in C-PCM": -42.2}, "energy_without_thermal_terms_by_ωB97M-V_kJ_per_mol": -126.1, "centre": "Si6", "centre's_charge": 2.05, "centre's_neighbours": [{"atoms": "Si6–O5", "group": "OH(Sn), which leaves", "length_ang": 1.716, "bond_order": 0.6, "charge": -0.84, "hydrogen_bonds_accepted": 0}, {"atoms": "Si6–F7", "group": "F", "length_ang": 1.688, "bond_order": 0.51, "charge": -0.6, "hydrogen_bonds_accepted": 1, "angle_from_the_leaving_atom": 88}, {"atoms": "Si6–F8", "group": "F", "length_ang": 1.626, "bond_order": 0.6, "charge": -0.6, "hydrogen_bonds_accepted": 0, "angle_from_the_leaving_atom": 108}, {"atoms": "Si6–F9", "group": "F", "length_ang": 1.673, "bond_order": 0.54, "charge": -0.63, "hydrogen_bonds_accepted": 0, "angle_from_the_leaving_atom": 88}, {"atoms": "Si6–F10", "group": "F", "length_ang": 1.637, "bond_order": 0.6, "charge": -0.6, "hydrogen_bonds_accepted": 0, "angle_from_the_leaving_atom": 145}, {"atoms": "Si6–O14", "group": "OH₂", "length_ang": 2.932, "bond_order": 0.06, "charge": -0.77, "hydrogen_bonds_accepted": 1, "angle_from_the_leaving_atom": 71}], "other_changing_bonds": [{"atoms": "O1–H22", "length_ang": 1.256, "bond_order": 0.38}, {"atoms": "F11–H22", "length_ang": 1.101, "bond_order": 0.45}]}, {"point": "intermediate 3", "what": "an adduct", "molecules": "SiSnH₁₀O₇F₄ + F⁻", "free_energy_at_25_C_kJ_per_mol": {"ωB97M-V": -61.8, "PBE0-D3(BJ)": -42.7, "r²SCAN-D4": -75.4, "LC-ωPBE-D3(BJ)": -53.6, "ωB97M-V in C-PCM": -72.2}, "energy_without_thermal_terms_by_ωB97M-V_kJ_per_mol": -169.3, "centre": "Si6", "centre's_charge": 1.99, "centre's_neighbours": [{"atoms": "Si6–O5", "group": "OH(Sn), which leaves", "length_ang": 1.828, "bond_order": 0.46, "charge": -0.84, "hydrogen_bonds_accepted": 0}, {"atoms": "Si6–F7", "group": "F", "length_ang": 1.677, "bond_order": 0.54, "charge": -0.64, "hydrogen_bonds_accepted": 0, "angle_from_the_leaving_atom": 176}, {"atoms": "Si6–F8", "group": "F", "length_ang": 1.68, "bond_order": 0.53, "charge": -0.64, "hydrogen_bonds_accepted": 0, "angle_from_the_leaving_atom": 90}, {"atoms": "Si6–F9", "group": "F", "length_ang": 1.714, "bond_order": 0.48, "charge": -0.62, "hydrogen_bonds_accepted": 1, "angle_from_the_leaving_atom": 88}, {"atoms": "Si6–F10", "group": "F", "length_ang": 1.681, "bond_order": 0.52, "charge": -0.64, "hydrogen_bonds_accepted": 0, "angle_from_the_leaving_atom": 90}, {"atoms": "Si6–O14", "group": "OH₂", "length_ang": 1.853, "bond_order": 0.43, "charge": -0.73, "hydrogen_bonds_accepted": 0, "angle_from_the_leaving_atom": 87}]}, {"point": "saddle 4", "what": "Between the two ends of its descents, H17 moves from O14 to O4 and H22 moves from O1 to F11.", "unstable_mode_per_cm": "215i", "that_mode_mostly_changes": ["O14–H17", "O4–H17"], "free_energy_at_25_C_kJ_per_mol": {"ωB97M-V": -62.7, "PBE0-D3(BJ)": -45.3, "r²SCAN-D4": -77.1, "LC-ωPBE-D3(BJ)": -55.6, "ωB97M-V in C-PCM": -72.2}, "energy_without_thermal_terms_by_ωB97M-V_kJ_per_mol": -159.9, "note": "By ωB97M-V, with the thermal terms, it lies under a neighbouring minimum, and so is no barrier from that side.", "centre": "Si6", "centre's_charge": 1.97, "centre's_neighbours": [{"atoms": "Si6–O5", "group": "OH(Sn), which leaves", "length_ang": 1.861, "bond_order": 0.43, "charge": -0.84, "hydrogen_bonds_accepted": 0}, {"atoms": "Si6–F7", "group": "F", "length_ang": 1.683, "bond_order": 0.53, "charge": -0.64, "hydrogen_bonds_accepted": 0, "angle_from_the_leaving_atom": 178}, {"atoms": "Si6–F8", "group": "F", "length_ang": 1.691, "bond_order": 0.52, "charge": -0.65, "hydrogen_bonds_accepted": 0, "angle_from_the_leaving_atom": 88}, {"atoms": "Si6–F9", "group": "F", "length_ang": 1.722, "bond_order": 0.47, "charge": -0.61, "hydrogen_bonds_accepted": 1, "angle_from_the_leaving_atom": 87}, {"atoms": "Si6–F10", "group": "F", "length_ang": 1.692, "bond_order": 0.51, "charge": -0.65, "hydrogen_bonds_accepted": 0, "angle_from_the_leaving_atom": 89}, {"atoms": "Si6–O14", "group": "OH", "length_ang": 1.79, "bond_order": 0.51, "charge": -0.83, "hydrogen_bonds_accepted": 1, "angle_from_the_leaving_atom": 89}], "other_changing_bonds": [{"atoms": "O1–H22", "length_ang": 1.376, "bond_order": 0.29}, {"atoms": "O4–H17", "length_ang": 1.129, "bond_order": 0.5}, {"atoms": "F11–H22", "length_ang": 1.032, "bond_order": 0.53}, {"atoms": "O14–H17", "length_ang": 1.298, "bond_order": 0.33}]}, {"point": "intermediate 4", "what": "an adduct", "molecules": "SiSnH₉O₇F₄⁻ + HF", "free_energy_at_25_C_kJ_per_mol": {"ωB97M-V": -60.9, "PBE0-D3(BJ)": -44.0, "r²SCAN-D4": -74.3, "LC-ωPBE-D3(BJ)": -54.0, "ωB97M-V in C-PCM": -72.9}, "energy_without_thermal_terms_by_ωB97M-V_kJ_per_mol": -160.0, "centre": "Si6", "centre's_charge": 1.97, "centre's_neighbours": [{"atoms": "Si6–O5", "group": "OH(Sn), which leaves", "length_ang": 1.872, "bond_order": 0.43, "charge": -0.84, "hydrogen_bonds_accepted": 0}, {"atoms": "Si6–F7", "group": "F", "length_ang": 1.732, "bond_order": 0.46, "charge": -0.61, "hydrogen_bonds_accepted": 1, "angle_from_the_leaving_atom": 88}, {"atoms": "Si6–F8", "group": "F", "length_ang": 1.694, "bond_order": 0.51, "charge": -0.65, "hydrogen_bonds_accepted": 0, "angle_from_the_leaving_atom": 89}, {"atoms": "Si6–F9", "group": "F", "length_ang": 1.688, "bond_order": 0.53, "charge": -0.65, "hydrogen_bonds_accepted": 0, "angle_from_the_leaving_atom": 177}, {"atoms": "Si6–F10", "group": "F", "length_ang": 1.693, "bond_order": 0.52, "charge": -0.64, "hydrogen_bonds_accepted": 0, "angle_from_the_leaving_atom": 86}, {"atoms": "Si6–O14", "group": "OH", "length_ang": 1.766, "bond_order": 0.53, "charge": -0.85, "hydrogen_bonds_accepted": 1, "angle_from_the_leaving_atom": 89}]}, {"point": "saddle 5", "what": "Between the two ends of its descents, Si6–O5 breaks.", "unstable_mode_per_cm": "82i", "that_mode_mostly_changes": ["O5–Si6"], "free_energy_at_25_C_kJ_per_mol": {"ωB97M-V": -33.5, "PBE0-D3(BJ)": -18.8, "r²SCAN-D4": -48.2, "LC-ωPBE-D3(BJ)": -23.3, "ωB97M-V in C-PCM": -44.5}, "energy_without_thermal_terms_by_ωB97M-V_kJ_per_mol": -135.7, "centre": "Si6", "centre's_charge": 2.04, "centre's_neighbours": [{"atoms": "Si6–O5", "group": "OH(Sn), which leaves", "length_ang": 2.896, "bond_order": 0.07, "charge": -0.92, "hydrogen_bonds_accepted": 0}, {"atoms": "Si6–F7", "group": "F", "length_ang": 1.647, "bond_order": 0.58, "charge": -0.61, "hydrogen_bonds_accepted": 0, "angle_from_the_leaving_atom": 70}, {"atoms": "Si6–F8", "group": "F", "length_ang": 1.681, "bond_order": 0.54, "charge": -0.64, "hydrogen_bonds_accepted": 0, "angle_from_the_leaving_atom": 87}, {"atoms": "Si6–F9", "group": "F", "length_ang": 1.7, "bond_order": 0.5, "charge": -0.6, "hydrogen_bonds_accepted": 1, "angle_from_the_leaving_atom": 84}, {"atoms": "Si6–F10", "group": "F", "length_ang": 1.63, "bond_order": 0.59, "charge": -0.61, "hydrogen_bonds_accepted": 0, "angle_from_the_leaving_atom": 175}, {"atoms": "Si6–O14", "group": "OH", "length_ang": 1.693, "bond_order": 0.65, "charge": -0.86, "hydrogen_bonds_accepted": 1, "angle_from_the_leaving_atom": 76}]}, {"point": "the products' complex", "molecules": "SnH₈O₆ + SiH₂OF₅⁻", "free_energy_at_25_C_kJ_per_mol": {"ωB97M-V": -83.4, "PBE0-D3(BJ)": -60.7, "r²SCAN-D4": -92.9, "LC-ωPBE-D3(BJ)": -69.6, "ωB97M-V in C-PCM": -86.5}, "energy_without_thermal_terms_by_ωB97M-V_kJ_per_mol": -186.1, "centre": "Si6", "centre's_charge": 2.01, "centre's_neighbours": [{"atoms": "Si6–O5", "group": "OH(Sn), which leaves", "length_ang": 3.845, "bond_order": 0, "charge": -0.87, "hydrogen_bonds_accepted": 1}, {"atoms": "Si6–F7", "group": "F", "length_ang": 1.713, "bond_order": 0.48, "charge": -0.6, "hydrogen_bonds_accepted": 1}, {"atoms": "Si6–F8", "group": "F", "length_ang": 1.68, "bond_order": 0.53, "charge": -0.65, "hydrogen_bonds_accepted": 0}, {"atoms": "Si6–F9", "group": "F", "length_ang": 1.674, "bond_order": 0.54, "charge": -0.64, "hydrogen_bonds_accepted": 0}, {"atoms": "Si6–F10", "group": "F", "length_ang": 1.68, "bond_order": 0.52, "charge": -0.65, "hydrogen_bonds_accepted": 0}, {"atoms": "Si6–F11", "group": "F", "length_ang": 1.729, "bond_order": 0.47, "charge": -0.6, "hydrogen_bonds_accepted": 1}, {"atoms": "Si6–O12", "group": "OH₂", "length_ang": 1.87, "bond_order": 0.41, "charge": -0.71, "hydrogen_bonds_accepted": 0}]}], "another_path": {"mechanism": "associative: the centre takes a new group, and the bond breaks afterwards", "points": ["the reactants' complex", "saddle 1", "intermediate 1", {"point": "saddle 6", "what": "Between the two ends of its descents, Si6–F10 forms and H21 moves from F10 to O13.", "unstable_mode_per_cm": "123i", "that_mode_mostly_changes": ["Si6–F10", "O13–H21"], "free_energy_at_25_C_kJ_per_mol": {"ωB97M-V": -28.3, "PBE0-D3(BJ)": -8.6, "r²SCAN-D4": -40.5, "LC-ωPBE-D3(BJ)": -16.2, "ωB97M-V in C-PCM": -38.8}, "energy_without_thermal_terms_by_ωB97M-V_kJ_per_mol": -124.2, "centre": "Si6", "centre's_charge": 1.99, "centre's_neighbours": [{"atoms": "Si6–O5", "group": "O(Sn), which leaves", "length_ang": 1.644, "bond_order": 0.75, "charge": -1.05, "hydrogen_bonds_accepted": 0}, {"atoms": "Si6–F7", "group": "F", "length_ang": 1.714, "bond_order": 0.49, "charge": -0.61, "hydrogen_bonds_accepted": 1, "angle_from_the_leaving_atom": 90}, {"atoms": "Si6–F8", "group": "F", "length_ang": 1.732, "bond_order": 0.48, "charge": -0.6, "hydrogen_bonds_accepted": 1, "angle_from_the_leaving_atom": 93}, {"atoms": "Si6–F9", "group": "F", "length_ang": 1.646, "bond_order": 0.56, "charge": -0.62, "hydrogen_bonds_accepted": 0, "angle_from_the_leaving_atom": 104}, {"atoms": "Si6–F10", "group": "FH", "length_ang": 2.501, "bond_order": 0.12, "charge": -0.59, "hydrogen_bonds_accepted": 0, "angle_from_the_leaving_atom": 82}, {"atoms": "Si6–F11", "group": "F", "length_ang": 1.663, "bond_order": 0.56, "charge": -0.62, "hydrogen_bonds_accepted": 0, "angle_from_the_leaving_atom": 157}], "other_changing_bonds": [{"atoms": "F10–H21", "length_ang": 1.092, "bond_order": 0.45}, {"atoms": "O13–H21", "length_ang": 1.26, "bond_order": 0.37}]}, {"point": "intermediate 5", "what": "an adduct", "molecules": "SiSnH₈O₆F₅⁻ + H₂O", "free_energy_at_25_C_kJ_per_mol": {"ωB97M-V": -59.5, "PBE0-D3(BJ)": -35.2, "r²SCAN-D4": -67.5, "LC-ωPBE-D3(BJ)": -45.7, "ωB97M-V in C-PCM": -65.0}, "energy_without_thermal_terms_by_ωB97M-V_kJ_per_mol": -167.8, "centre": "Si6", "centre's_charge": 1.96, "centre's_neighbours": [{"atoms": "Si6–O5", "group": "O(Sn), which leaves", "length_ang": 1.713, "bond_order": 0.63, "charge": -1.06, "hydrogen_bonds_accepted": 0}, {"atoms": "Si6–F7", "group": "F", "length_ang": 1.734, "bond_order": 0.47, "charge": -0.62, "hydrogen_bonds_accepted": 1, "angle_from_the_leaving_atom": 91}, {"atoms": "Si6–F8", "group": "F", "length_ang": 1.758, "bond_order": 0.45, "charge": -0.61, "hydrogen_bonds_accepted": 1, "angle_from_the_leaving_atom": 93}, {"atoms": "Si6–F9", "group": "F", "length_ang": 1.7, "bond_order": 0.51, "charge": -0.66, "hydrogen_bonds_accepted": 0, "angle_from_the_leaving_atom": 92}, {"atoms": "Si6–F10", "group": "F", "length_ang": 1.765, "bond_order": 0.44, "charge": -0.61, "hydrogen_bonds_accepted": 1, "angle_from_the_leaving_atom": 93}, {"atoms": "Si6–F11", "group": "F", "length_ang": 1.708, "bond_order": 0.51, "charge": -0.66, "hydrogen_bonds_accepted": 0, "angle_from_the_leaving_atom": 179}]}, {"point": "saddle 7", "what": "Between the two ends of its descents, H20 moves from O14 to O5 and H23 moves from O4 to O14.", "unstable_mode_per_cm": "749i", "that_mode_mostly_changes": ["O4–H23", "O14–H23", "O5–H20"], "free_energy_at_25_C_kJ_per_mol": {"ωB97M-V": -42.4, "PBE0-D3(BJ)": -26.2, "r²SCAN-D4": -62.8, "LC-ωPBE-D3(BJ)": -34.2, "ωB97M-V in C-PCM": -49.5}, "energy_without_thermal_terms_by_ωB97M-V_kJ_per_mol": -141.5, "centre": "Si6", "centre's_charge": 1.97, "centre's_neighbours": [{"atoms": "Si6–O5", "group": "O(Sn), which leaves", "length_ang": 1.754, "bond_order": 0.56, "charge": -0.98, "hydrogen_bonds_accepted": 1}, {"atoms": "Si6–F7", "group": "F", "length_ang": 1.702, "bond_order": 0.5, "charge": -0.65, "hydrogen_bonds_accepted": 0, "angle_from_the_leaving_atom": 90}, {"atoms": "Si6–F8", "group": "F", "length_ang": 1.75, "bond_order": 0.45, "charge": -0.6, "hydrogen_bonds_accepted": 1, "angle_from_the_leaving_atom": 91}, {"atoms": "Si6–F9", "group": "F", "length_ang": 1.698, "bond_order": 0.51, "charge": -0.66, "hydrogen_bonds_accepted": 0, "angle_from_the_leaving_atom": 91}, {"atoms": "Si6–F10", "group": "F", "length_ang": 1.758, "bond_order": 0.44, "charge": -0.61, "hydrogen_bonds_accepted": 1, "angle_from_the_leaving_atom": 91}, {"atoms": "Si6–F11", "group": "F", "length_ang": 1.704, "bond_order": 0.51, "charge": -0.65, "hydrogen_bonds_accepted": 0, "angle_from_the_leaving_atom": 179}], "other_changing_bonds": [{"atoms": "O4–H23", "length_ang": 1.285, "bond_order": 0.36}, {"atoms": "O5–H20", "length_ang": 1.398, "bond_order": 0.26}, {"atoms": "O14–H20", "length_ang": 1.087, "bond_order": 0.56}, {"atoms": "O14–H23", "length_ang": 1.15, "bond_order": 0.48}]}, {"point": "intermediate 6", "what": "an adduct", "molecules": "SiSnH₈O₆F₅⁻ + H₂O", "free_energy_at_25_C_kJ_per_mol": {"ωB97M-V": -94.7, "PBE0-D3(BJ)": -70.4, "r²SCAN-D4": -102.0, "LC-ωPBE-D3(BJ)": -80.0, "ωB97M-V in C-PCM": -102.3}, "energy_without_thermal_terms_by_ωB97M-V_kJ_per_mol": -203.1, "centre": "Si6", "centre's_charge": 2.0, "centre's_neighbours": [{"atoms": "Si6–O5", "group": "OH(Sn), which leaves", "length_ang": 1.827, "bond_order": 0.46, "charge": -0.84, "hydrogen_bonds_accepted": 0}, {"atoms": "Si6–F7", "group": "F", "length_ang": 1.678, "bond_order": 0.54, "charge": -0.64, "hydrogen_bonds_accepted": 0, "angle_from_the_leaving_atom": 180}, {"atoms": "Si6–F8", "group": "F", "length_ang": 1.7, "bond_order": 0.49, "charge": -0.62, "hydrogen_bonds_accepted": 1, "angle_from_the_leaving_atom": 89}, {"atoms": "Si6–F9", "group": "F", "length_ang": 1.689, "bond_order": 0.52, "charge": -0.65, "hydrogen_bonds_accepted": 0, "angle_from_the_leaving_atom": 88}, {"atoms": "Si6–F10", "group": "F", "length_ang": 1.715, "bond_order": 0.49, "charge": -0.62, "hydrogen_bonds_accepted": 1, "angle_from_the_leaving_atom": 89}, {"atoms": "Si6–F11", "group": "F", "length_ang": 1.731, "bond_order": 0.47, "charge": -0.61, "hydrogen_bonds_accepted": 1, "angle_from_the_leaving_atom": 89}]}, {"point": "saddle 8", "what": "Between the two ends of its descents, Si6–O5 breaks.", "unstable_mode_per_cm": "58i", "that_mode_mostly_changes": ["O5–Si6"], "free_energy_at_25_C_kJ_per_mol": {"ωB97M-V": -48.7, "PBE0-D3(BJ)": -29.0, "r²SCAN-D4": -57.6, "LC-ωPBE-D3(BJ)": -31.3, "ωB97M-V in C-PCM": -56.5}, "energy_without_thermal_terms_by_ωB97M-V_kJ_per_mol": -147.2, "centre": "Si6", "centre's_charge": 2.09, "centre's_neighbours": [{"atoms": "Si6–O5", "group": "OH(Sn), which leaves", "length_ang": 3.207, "bond_order": 0.03, "charge": -0.94, "hydrogen_bonds_accepted": 0}, {"atoms": "Si6–F7", "group": "F", "length_ang": 1.619, "bond_order": 0.61, "charge": -0.6, "hydrogen_bonds_accepted": 0, "angle_from_the_leaving_atom": 176}, {"atoms": "Si6–F8", "group": "F", "length_ang": 1.695, "bond_order": 0.51, "charge": -0.6, "hydrogen_bonds_accepted": 1, "angle_from_the_leaving_atom": 84}, {"atoms": "Si6–F9", "group": "F", "length_ang": 1.663, "bond_order": 0.56, "charge": -0.63, "hydrogen_bonds_accepted": 0, "angle_from_the_leaving_atom": 89}, {"atoms": "Si6–F10", "group": "F", "length_ang": 1.634, "bond_order": 0.6, "charge": -0.6, "hydrogen_bonds_accepted": 0, "angle_from_the_leaving_atom": 65}, {"atoms": "Si6–F11", "group": "F", "length_ang": 1.651, "bond_order": 0.57, "charge": -0.58, "hydrogen_bonds_accepted": 1, "angle_from_the_leaving_atom": 71}]}, "the products' complex"], "barrier_at_25_C_kJ_per_mol": {"ωB97M-V": 46.0, "PBE0-D3(BJ)": 41.3, "r²SCAN-D4": 44.4, "LC-ωPBE-D3(BJ)": 48.7, "ωB97M-V in C-PCM": 45.8}}, "a_third_path": {"mechanism": "associative: the centre takes a new group, and the bond breaks afterwards", "points": ["the reactants' complex", "saddle 1", "intermediate 1", "saddle 2", "intermediate 2", {"point": "saddle 9", "what": "Between the two ends of its descents, Si6–F11 forms and H19 moves from F11 to O1.", "unstable_mode_per_cm": "66i", "that_mode_mostly_changes": ["Si6–F11"], "free_energy_at_25_C_kJ_per_mol": {"ωB97M-V": -32.7, "PBE0-D3(BJ)": -15.8, "r²SCAN-D4": -44.3, "LC-ωPBE-D3(BJ)": -20.7, "ωB97M-V in C-PCM": -44.0}, "energy_without_thermal_terms_by_ωB97M-V_kJ_per_mol": -132.0, "centre": "Si6", "centre's_charge": 2.05, "centre's_neighbours": [{"atoms": "Si6–O5", "group": "OH(Sn), which leaves", "length_ang": 1.723, "bond_order": 0.59, "charge": -0.83, "hydrogen_bonds_accepted": 0}, {"atoms": "Si6–F7", "group": "F", "length_ang": 1.674, "bond_order": 0.54, "charge": -0.63, "hydrogen_bonds_accepted": 0, "angle_from_the_leaving_atom": 88}, {"atoms": "Si6–F8", "group": "F", "length_ang": 1.674, "bond_order": 0.53, "charge": -0.61, "hydrogen_bonds_accepted": 1, "angle_from_the_leaving_atom": 88}, {"atoms": "Si6–F9", "group": "F", "length_ang": 1.642, "bond_order": 0.59, "charge": -0.61, "hydrogen_bonds_accepted": 0, "angle_from_the_leaving_atom": 149}, {"atoms": "Si6–F10", "group": "F", "length_ang": 1.627, "bond_order": 0.59, "charge": -0.61, "hydrogen_bonds_accepted": 0, "angle_from_the_leaving_atom": 106}, {"atoms": "Si6–F11", "group": "FH", "length_ang": 2.819, "bond_order": 0.06, "charge": -0.59, "hydrogen_bonds_accepted": 0, "angle_from_the_leaving_atom": 74}], "other_changing_bonds": [{"atoms": "O1–H19", "length_ang": 1.36, "bond_order": 0.3}, {"atoms": "F11–H19", "length_ang": 1.036, "bond_order": 0.52}]}, "intermediate 6", "saddle 8", "the products' complex"], "barrier_at_25_C_kJ_per_mol": {"ωB97M-V": 46.0, "PBE0-D3(BJ)": 41.3, "r²SCAN-D4": 44.4, "LC-ωPBE-D3(BJ)": 48.7, "ωB97M-V in C-PCM": 45.8}}, "net_reaction": {"about": "That bond's reaction with the neutral reagent, between separate molecules in the continuum with no explicit water, each at 1 mol/L but for water, which is pure. Against eight measured equilibria, ωB97M-V's net reactions are 28 kJ/mol (109%) too favourable for the four in which HF replaces a borate's OH, and 6 (47%) off on average for the rest. Against the NBS tables (Wagman et al., J. Phys. Chem. Ref. Data 11, Suppl. 2, 1982), ωB97M-V in SMD hydrates a lone HF 14 kJ/mol (43%) too weakly, and a water 4 kJ/mol (16%) too strongly, which by itself makes the side with HF too high.", "smiles": "F + [OH][Sn]([OH])([OH])[O][Si](F)(F)F >> F[Si](F)(F)F + [OH][Sn]([OH])([OH])[OH]", "free_energy_at_25_C_kJ_per_mol": {"ωB97M-V": -10.5, "PBE0-D3(BJ)": -10.0, "r²SCAN-D4": -16.0, "LC-ωPBE-D3(BJ)": -6.0, "CCSD(T)": -12.8, "ωB97M-V in C-PCM": -9.4}, "energy_without_thermal_terms_by_ωB97M-V_kJ_per_mol": 2.0}, "other_saddles_or_held_points": {"about": "These are the structures' own B3LYP-D4 energies, with no thermal terms, above the reactants' complex. None is on the paths above.", "list": [{"between": ["the reactants' complex", "an adduct"], "is_a_saddle": true, "energy_kJ_per_mol": 19.1, "changing_bonds_ang": ["O–H 1.30", "Si–O 2.29", "F–H 1.07"]}, {"between": ["an adduct", "an adduct"], "is_a_saddle": true, "energy_kJ_per_mol": 33.2, "changing_bonds_ang": ["O–H 1.27", "F–H 1.09", "O–H 1.22", "O–H 1.19"]}, {"between": ["intermediate 4", "an adduct"], "is_a_saddle": true, "energy_kJ_per_mol": 33.2, "changing_bonds_ang": ["O–H 1.11", "Si–F 2.75", "F–H 1.03", "F–H 1.27", "O–H 1.37"]}, {"between": ["an adduct", "an adduct"], "is_a_saddle": true, "energy_kJ_per_mol": 33.6, "changing_bonds_ang": ["O–H 1.27", "O–H 1.05", "F–H 1.40", "F–H 1.09", "O–H 1.22", "O–H 1.19"]}]}, "starts_in_the_search": 9980, "doubts": ["Some of these results are doubtful; see the notes after them."], "series": ["SiF₃ bound to a metal through O, in which what changes is the group that leaves", "SiF₃–OSn(OH)₃ with each etchant"], "structures_ang": {"the separate cluster": ["O 2.213 0.956 -1.183", "Sn 0.502 0.003 -1.011", "O 0.722 -1.949 -1.141", "O -1.029 0.568 -2.116", "O 0.092 0.441 0.887", "Si -0.738 0.092 2.177", "F -1.473 1.366 2.779", "F 0.172 -0.476 3.351", "F -1.869 -0.999 1.928", "H 2.603 0.844 -2.068", "H -0.103 -2.384 -1.420", "H -1.092 1.538 -2.183"], "the reactants' complex": ["O 2.247 -0.230 0.632", "Sn 0.610 1.112 0.021", "O 1.756 2.040 -1.363", "O 1.075 2.404 1.497", "O -0.533 0.045 1.349", "Si -0.511 -1.264 2.201", "F 0.082 -2.553 1.473", "F 0.331 -1.146 3.554", "F -1.974 -1.691 2.674", "F 2.289 -1.918 -1.101", "F -3.194 0.749 -0.565", "O 0.255 -0.494 -1.409", "O -1.185 1.981 -0.579", "O -2.066 -1.660 -0.909", "H 2.381 -1.000 -0.077", "H 1.715 1.580 -2.216", "H 1.631 3.123 1.160", "H -0.605 -0.994 -1.255", "H 1.022 -1.166 -1.391", "H -2.596 -0.838 -0.777", "H -2.261 1.327 -0.579", "H 3.097 0.227 0.742", "H -2.468 -2.103 -1.671", "H -1.101 2.470 -1.413"], "saddle 1": ["O 1.119 0.969 2.226", "Sn -0.437 0.981 0.758", "O -1.898 0.787 -0.882", "O -1.888 1.433 2.093", "O 0.971 0.321 -0.568", "Si 2.066 -0.758 -0.901", "F 1.646 -1.286 -2.393", "F 3.549 -0.268 -1.251", "F 2.085 -2.175 -0.160", "F -1.302 -2.703 -0.416", "F 2.920 -0.193 1.247", "O -0.136 2.914 0.244", "O -0.855 -1.032 1.172", "O -1.327 -1.135 -2.538", "H -1.089 -1.892 0.340", "H -1.665 0.083 -1.581", "H -1.928 2.391 2.240", "H -0.391 -1.064 -2.793", "H 0.574 2.982 -0.414", "H -2.036 1.622 -1.360", "H 2.002 0.408 1.817", "H 0.860 0.569 3.072", "H -1.333 -1.835 -1.837", "H -1.507 -1.120 1.885"], "intermediate 1": ["O 2.562 -1.494 -1.146", "Sn 0.756 -1.017 -0.381", "O 1.594 -0.411 1.545", "O 0.577 -2.957 0.157", "O -1.010 -0.524 0.444", "Si -2.333 0.352 0.141", "F -2.286 1.881 -0.442", "F -3.815 -0.286 0.413", "F -2.361 1.009 1.734", "F 0.994 2.861 0.270", "F -2.472 -0.195 -1.513", "O -0.295 -1.382 -2.325", "O 0.879 0.952 -1.102", "O 0.251 1.583 2.505", "H 3.000 -0.728 -1.548", "H 2.532 -0.154 1.529", "H -0.279 -3.098 0.589", "H -0.403 -2.324 -2.544", "H -1.209 -1.010 -2.207", "H 0.488 2.199 1.773", "H 0.949 1.964 -0.367", "H -0.689 1.361 2.336", "H 1.077 0.358 1.983", "H 1.493 1.060 -1.845"], "saddle 2": ["O 2.590 -1.257 -1.462", "Sn 0.920 -0.819 -0.413", "O 1.862 -0.732 1.395", "O 0.185 -2.698 -0.369", "O -0.855 -0.008 0.494", "Si -2.476 0.184 0.178", "F -2.986 1.391 -0.798", "F -2.391 -0.830 -1.208", "F -3.577 -0.852 0.796", "F 1.001 2.889 1.023", "F -2.670 1.184 1.517", "O -0.115 -0.579 -2.387", "O 1.348 1.270 -0.705", "O 0.149 0.998 2.447", "H 2.375 -1.549 -2.361", "H 1.927 -1.619 1.786", "H -0.601 -2.756 0.197", "H -1.086 -0.660 -2.224", "H 0.027 0.286 -2.809", "H -0.473 0.512 1.500", "H 1.195 2.007 0.078", "H 0.487 1.851 2.015", "H 0.928 0.382 2.379", "H 2.238 1.406 -1.068"], "intermediate 2": ["O 2.206 0.244 0.481", "Sn 0.870 -0.435 -1.139", "O 0.352 -1.916 0.401", "O 1.389 1.192 -2.215", "O -0.596 0.762 0.014", "Si -2.199 1.250 -0.223", "F -2.353 1.568 1.417", "F -2.571 2.801 -0.562", "F -3.406 0.157 -0.141", "F 0.650 1.203 2.148", "F -2.044 0.946 -1.877", "O 2.423 -1.605 -1.669", "O -0.515 -1.296 -2.316", "O -0.267 -1.143 2.793", "H 1.683 0.678 1.249", "H 0.080 -1.618 1.339", "H 0.039 -0.201 2.706", "H 2.210 -2.106 -2.472", "H 2.842 0.908 0.164", "H 0.829 1.954 -1.997", "H -0.209 0.994 0.931", "H 1.051 -2.583 0.513", "H -1.228 -1.094 2.919", "H -1.237 -0.661 -2.464"], "saddle 3": ["O -0.227 -1.056 -2.192", "Sn -1.386 -0.106 -0.724", "O -3.227 -0.671 -1.324", "O -1.107 -1.571 0.606", "O 0.619 0.793 -0.027", "Si 1.485 1.236 1.387", "F 0.082 0.909 2.265", "F 1.378 2.847 1.572", "F 2.880 1.273 0.463", "F 2.354 0.673 2.655", "F 1.879 -1.950 -1.631", "O -2.241 1.049 1.027", "O -1.567 1.597 -1.787", "O 1.655 -1.670 1.037", "H -0.150 -0.521 -2.999", "H -3.451 -1.547 -0.971", "H -0.155 -1.659 0.836", "H -1.524 1.143 1.695", "H -2.514 1.953 0.790", "H 1.193 0.806 -0.811", "H -0.839 2.205 -1.586", "H 0.902 -1.524 -1.904", "H 2.104 -2.370 1.534", "H 1.861 -1.840 0.090"], "intermediate 3": ["O 2.344 -0.534 -0.259", "Sn 0.634 0.399 -1.147", "O 1.109 0.198 -3.100", "O -0.155 -1.483 -1.102", "O -0.140 0.718 0.827", "Si -1.400 -0.067 1.892", "F -2.554 -0.872 2.803", "F -2.028 1.446 2.261", "F -2.395 -0.194 0.502", "F -0.327 -0.015 3.184", "F 1.841 -1.877 1.657", "O -1.438 1.147 -1.605", "O 1.345 2.269 -0.886", "O -0.655 -1.690 1.396", "H 3.045 0.098 -0.028", "H 1.506 1.010 -3.455", "H -0.610 -1.760 0.383", "H -2.030 0.733 -0.931", "H -1.785 0.895 -2.478", "H 0.241 1.521 1.215", "H 1.860 2.558 -1.656", "H 2.141 -1.142 0.626", "H 0.330 -1.781 1.646", "H -0.878 -1.577 -1.742"], "saddle 4": ["O 2.390 -0.451 -0.302", "Sn 0.737 0.422 -1.176", "O 1.169 0.047 -3.107", "O -0.104 -1.524 -1.081", "O -0.111 0.696 0.767", "Si -1.422 -0.136 1.793", "F -2.642 -0.874 2.688", "F -1.960 1.402 2.245", "F -2.427 -0.094 0.396", "F -0.333 -0.168 3.088", "F 2.013 -1.973 1.527", "O -1.371 0.946 -1.767", "O 1.332 2.346 -1.245", "O -0.812 -1.718 1.221", "H 3.069 0.201 -0.068", "H 1.487 0.851 -3.547", "H -0.502 -1.698 -0.039", "H -1.958 0.667 -1.018", "H -1.513 1.900 -1.892", "H 0.456 1.260 1.314", "H 1.077 2.832 -0.444", "H 2.182 -1.309 0.754", "H 0.051 -1.932 1.624", "H -0.809 -1.694 -1.727"], "intermediate 4": ["O -1.324 -1.239 -1.149", "Sn 0.741 -0.968 -0.632", "O 2.627 -0.442 0.051", "O 0.614 -2.653 0.461", "O -0.061 0.265 0.905", "Si -1.525 1.394 1.196", "F -1.240 2.082 -0.368", "F -1.767 0.653 2.699", "F -2.799 2.471 1.453", "F -0.416 2.480 1.874", "F 2.488 0.677 2.149", "O 1.320 -1.657 -2.436", "O 0.656 0.968 -1.718", "O -2.569 0.212 0.403", "H -1.534 -1.037 -2.076", "H 3.124 0.074 -0.605", "H 1.459 -2.839 0.900", "H 1.486 -2.612 -2.388", "H 0.662 0.519 1.513", "H -0.059 1.530 -1.311", "H 0.465 0.900 -2.669", "H 2.623 0.201 1.229", "H -1.942 -0.632 -0.525", "H -3.030 -0.348 1.044"], "saddle 5": ["O 1.192 0.153 -2.594", "Sn 1.360 0.006 -0.420", "O 1.103 -0.336 1.728", "O 2.676 -1.515 -0.493", "O -0.187 1.279 -0.178", "Si -2.523 0.611 1.398", "F -2.954 0.928 -0.160", "F -2.654 2.253 1.734", "F -2.167 -0.979 0.912", "F -3.907 0.195 2.152", "F -0.397 -1.571 -3.163", "O -0.107 -1.626 -0.681", "O 2.821 1.392 -0.240", "O -1.238 0.477 2.492", "H 2.039 0.039 -3.056", "H 1.285 -1.244 2.025", "H 0.182 -0.078 2.067", "H -0.349 -1.713 -1.669", "H -0.933 -1.443 -0.179", "H -0.721 1.340 -0.985", "H 2.443 2.285 -0.234", "H 0.521 -0.585 -2.961", "H -1.066 1.298 2.979", "H 3.581 -1.164 -0.473"], "the products' complex": ["O -3.223 -0.263 -0.207", "Sn -1.532 -0.764 0.797", "O -1.805 -2.775 0.848", "O -0.706 -0.949 -1.274", "O 0.460 -0.970 1.252", "Si 2.483 1.308 -1.094", "F 1.534 1.914 0.198", "F 3.881 1.657 -0.230", "F 2.509 2.788 -1.874", "F 3.360 0.523 -2.293", "F 1.016 0.898 -1.911", "O 2.384 -0.339 -0.214", "O -2.114 -0.241 2.673", "O -1.018 1.417 0.580", "H -3.940 -0.101 0.426", "H -2.707 -2.998 0.571", "H -0.051 -0.246 -1.534", "H 0.638 -0.666 2.156", "H 2.586 -1.108 -0.771", "H 1.558 -0.580 0.389", "H -2.327 -1.036 3.186", "H -1.395 -0.949 -1.958", "H -1.529 1.861 -0.118", "H -0.062 1.618 0.405"], "saddle 6": ["O 0.096 -0.293 -2.856", "Sn 0.093 -0.935 -0.933", "O 0.451 -2.840 -1.507", "O 2.231 -0.502 -0.688", "O -0.256 0.879 -0.182", "Si -1.220 1.799 0.780", "F 0.157 2.590 1.425", "F -2.615 0.826 0.447", "F -1.684 3.045 -0.190", "F -0.685 0.013 2.447", "F -2.016 2.254 2.168", "O -2.120 -1.272 -0.986", "O 0.142 -1.672 1.036", "O 2.582 1.408 1.036", "H -0.101 0.656 -2.888", "H 0.446 -2.905 -2.475", "H 2.765 -1.267 -0.415", "H -2.426 -2.112 -0.602", "H -2.510 -0.541 -0.437", "H 1.704 1.843 1.130", "H -0.309 -0.805 1.830", "H -0.318 -2.519 1.149", "H 2.411 0.243 -0.017", "H 3.183 2.104 0.729"], "intermediate 5": ["O 0.066 -0.345 -2.991", "Sn 0.095 -0.852 -1.036", "O 0.475 -2.787 -1.427", "O 2.228 -0.437 -0.765", "O -0.274 0.912 -0.273", "Si -1.206 1.670 0.949", "F 0.186 2.553 1.488", "F -2.650 0.761 0.526", "F -1.657 2.930 -0.099", "F -0.826 0.415 2.129", "F -2.115 2.416 2.189", "O -2.094 -1.275 -0.937", "O 0.209 -1.639 1.065", "O 2.543 1.302 1.131", "H -0.160 0.594 -3.089", "H 0.429 -2.941 -2.384", "H 2.775 -1.218 -0.575", "H -2.341 -2.129 -0.542", "H -2.476 -0.556 -0.356", "H 1.683 1.777 1.229", "H -0.199 -0.925 1.634", "H -0.289 -2.459 1.223", "H 2.400 0.245 -0.025", "H 3.199 1.988 0.934"], "saddle 7": ["O 0.281 -0.122 -2.815", "Sn 0.296 -0.855 -0.934", "O 0.462 -2.798 -1.447", "O 2.374 -0.587 -0.666", "O -0.037 0.892 0.030", "Si -1.208 1.612 1.120", "F 0.049 2.155 2.132", "F -2.538 1.025 0.147", "F -1.191 3.060 0.234", "F -1.308 0.122 2.049", "F -2.358 2.273 2.189", "O -1.917 -1.149 -1.004", "O 0.185 -1.727 1.121", "O 2.294 1.649 0.218", "H 0.138 0.837 -2.803", "H 0.591 -2.878 -2.406", "H 2.768 -1.253 -0.080", "H -2.242 -1.943 -0.547", "H -2.336 -0.358 -0.559", "H 1.222 1.474 0.214", "H -0.407 -1.109 1.637", "H -0.201 -2.617 1.178", "H 2.517 0.585 -0.158", "H 2.568 1.713 1.148"], "intermediate 6": ["O 0.917 0.372 -2.522", "Sn -0.053 -0.814 -1.211", "O -0.287 -2.275 -2.587", "O 1.877 -1.506 -0.403", "O 0.167 0.898 0.062", "Si -0.746 1.765 1.386", "F -1.588 2.567 2.596", "F -1.325 0.257 1.917", "F -0.123 3.211 0.774", "F 0.624 1.583 2.402", "F -2.108 1.887 0.326", "O -1.983 0.217 -1.708", "O -0.947 -1.851 0.253", "O 2.252 -0.570 1.998", "H 1.027 -0.085 -3.371", "H -0.744 -3.039 -2.200", "H 2.643 -1.234 -0.937", "H -2.756 -0.371 -1.751", "H -2.174 0.887 -0.999", "H 0.771 1.518 -0.377", "H 1.651 0.195 2.143", "H -1.151 -1.240 0.988", "H 2.042 -1.157 0.540", "H 2.012 -1.217 2.679"], "saddle 8": ["O 0.979 -0.259 -3.214", "Sn 0.521 -0.677 -1.283", "O -0.206 -2.470 -1.878", "O 2.327 -1.334 -0.551", "O 0.771 1.221 -0.630", "Si -1.387 2.544 1.339", "F -2.453 3.135 2.404", "F -1.779 0.938 1.715", "F -0.889 4.042 0.816", "F 0.088 2.286 1.994", "F -2.074 2.290 -0.140", "O -1.608 0.059 -1.666", "O -0.374 -1.170 0.741", "O 1.888 -1.621 2.079", "H 1.415 0.605 -3.276", "H -0.541 -2.968 -1.117", "H 2.580 -2.169 -0.976", "H -2.297 -0.609 -1.517", "H -1.857 0.844 -1.132", "H 1.178 1.236 0.250", "H 0.360 -1.367 1.392", "H -0.901 -0.434 1.125", "H 2.238 -1.590 1.147", "H 2.023 -2.533 2.378"], "saddle 9": ["O 1.333 -1.247 1.590", "Sn 0.961 0.621 0.760", "O 2.131 1.774 1.935", "O 2.372 0.585 -0.667", "O -0.446 -0.486 -0.639", "Si -0.468 -1.728 -1.834", "F -2.080 -1.974 -1.456", "F 1.201 -1.620 -1.873", "F -0.339 -3.324 -2.199", "F -0.727 -0.990 -3.260", "F 0.079 -3.034 0.604", "O -0.756 0.831 1.840", "O 0.140 2.417 -0.305", "O -2.438 2.208 0.261", "H 2.279 -1.466 1.576", "H 1.665 2.008 2.753", "H 2.180 -0.153 -1.272", "H -0.941 0.029 2.354", "H 0.633 -2.275 1.041", "H -1.334 -0.308 -0.285", "H 0.399 2.450 -1.241", "H -0.863 2.450 -0.272", "H -2.046 1.595 0.936", "H -2.934 1.639 -0.347"]}, "notes_on_the_results": {"doubts": ["Another path's highest level is nearly as low, and its barrier differs by over 10 kJ/mol. Which of the two is taken is uncertain."]}, "run_times": ["search by a learned potential (OrbMol-v2) plus a model of solvation (24 atoms): 724 s on 32 vCPUs (Intel Xeon).", "convergence of saddles, with the descents to their ends, by B3LYP-D4 in C-PCM water, in PySCF, 15 runs (24 atoms): 486 to 1,396 s each on 8 vCPUs (AMD EPYC, Intel Xeon).", "relaxation of the lowest candidates by B3LYP-D4 in C-PCM water, in PySCF, 13 runs (12 to 24 atoms): 72 to 1,204 s each on 8 vCPUs (AMD EPYC, Intel Xeon).", "search by a learned potential (OrbMol-v2) plus a model of solvation, 5 runs (12 to 24 atoms): 83 to 2,713 s each on 16 vCPUs (AMD EPYC, Intel Xeon).", "vibrations by B3LYP-D4 in C-PCM water, in PySCF, 21 runs (12 to 24 atoms): 145 to 2,250 s each on 16 vCPUs (AMD EPYC, Intel Xeon).", "def2-TZVPD single points in PySCF, in four functionals in SMD water, and in ωB97M-V also in C-PCM and a vacuum, 25 runs (24 atoms): 580 to 1,225 s each on 8 vCPUs (AMD EPYC, Intel Xeon).", "relaxation of the lowest candidates by B3LYP-D4 in C-PCM water, in PySCF, 7 runs (2 to 12 atoms): 12 to 130 s each on 4 vCPUs (AMD EPYC, Intel Xeon).", "vibrations by B3LYP-D4 in C-PCM water, in PySCF, 6 runs (2 to 12 atoms): 7 to 189 s each on 4 vCPUs (AMD EPYC, Intel Xeon).", "def2-TZVPD single points in PySCF, in four functionals in SMD water, and in ωB97M-V also in C-PCM and a vacuum, 6 runs (2 to 12 atoms): 11 to 291 s each on 4 vCPUs (AMD EPYC, Intel Xeon).", "search by a learned potential (OrbMol-v2) plus a model of solvation, 3 runs (2 to 9 atoms): 11 to 143 s each on 4 vCPUs (AMD EPYC, Intel Xeon)."]}